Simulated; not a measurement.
{"formula": "HfNi2Al5", "space_group": "I4/mmm", "property": "Bader charges", "method": {"name": "r²SCAN, with Bader's analysis of the density", "program": "our DFT code", "known_error": "In our tests on over 100 crystals, our DFT code's and VASP's mean charges of an element differed by 0.01 e in the median, and by about 0.3 e at most, in perchlorates, where our DFT code's match a calculation with all the electrons."}, "notes": ["Sites are numbered by element in the order of the structure's list, and are given only where an element's atoms differ by 0.05 e or more.", "A Bader charge is not an oxidation state: in a salt it's usually smaller, and in an alloy it also counts how the atoms share the space.", "Our own script averages the atoms' charges, and gives any maximum of the density on a bond between two like atoms of a non-metal or metalloid to those atoms.", "Electrons between the atoms, as in an electride, count as an atom's unless the density has a maximum there.", "The values leave out spin–orbit coupling."], "structure": {"cell": {"a": 3.98, "c": 14.418}, "sites": [["Hf", "2a", 0, 0, 0], ["Ni", "4e", 0, 0, 0.2403], ["Al", "2b", 0, 0, 0.5], ["Al", "8g", 0, 0.5, 0.1474]], "relaxed_in": "r²SCAN", "starting_structure": "a calculated one from the Materials Project"}, "values": {"mean_charges_e": {"Hf": 0.72, "Ni": -2.3, "Al": 0.78}, "charges_of_unlike_sites_e": {"Al1": -0.32, "Al2": 1.05}, "mean_basin_volumes_Å3": {"Hf": 16.9, "Ni": 19.9, "Al": 11.5}}, "ground_state": {"method": "r²SCAN", "program": "our DFT code", "energy_above_hull_meV_per_atom": 13, "magnetic_order": "none"}, "run_times": {"this_property": ["Our DFT code, r²SCAN single point with Bader charges (8 atoms, 800 k-points): 34 s on 4 vCPUs (AMD EPYC)."]}}